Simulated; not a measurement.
{"formula": "BaSr2Cr2O8", "space_group": "C2", "property": "lattice thermal conductivity", "of": {"temperature_K": 300}, "method": {"name": "harmonic phonons by finite displacements in r²SCAN+U", "program": "Our DFT code for the forces and phonopy 4.13 for the interpolation, with our own scripts for the force constants and sums", "known_error": "In our tests of r²SCAN, 11 of 136 crystals with a measured structure had an imaginary mode, and in 7 crystals whose lowest mode was at 20i to 73i cm⁻¹, VASP's lay within 9 cm⁻¹ of it."}, "notes": ["Wavevectors q are in the reciprocal axes of the conventional cell.", "The remaining notes are on the crystal's structure and ground state.", "r²SCAN+U can choose the wrong magnetic order, or give one to a crystal that really has none.", "With a U, an order of the d orbitals can distort a crystal far more than it really does."], "caution": "Some of these results are doubtful; see the notes after them.", "values": {"conductivity_W_per_m_K": null}, "structure": {"cell": {"a": 9.695, "b": 5.607, "c": 7.567, "beta": 115.17}, "sites": [["Ba", "2a", 0, 0, 0], ["Sr", "4c", 0.2042, 0.0135, 0.6134], ["Cr", "4c", 0.0916, 0.511, 0.7741], ["O", "4c", 0.0181, 0.2647, 0.3136], ["O", "4c", 0.0205, 0.7559, 0.3153], ["O", "4c", 0.1734, 0.5322, 0.0204], ["O", "4c", 0.2258, 0.5072, 0.6852]], "relaxed_in": "r²SCAN+U (U = 1 eV on Cr)", "starting_structure": "a calculated one, made by putting other elements into a structure from the Materials Project or the Crystallography Open Database and relaxing it with the learned potential PET-OMat"}, "ground_state": {"method": "r²SCAN+U", "program": "our DFT code", "energy_above_hull_meV_per_atom": 1, "magnetic_order": "ferromagnetic", "kind_of_order_is_decided_in_this_method": false}, "notes_on_the_results": {"notes": ["No conductivity was calculated, since the Boltzmann equation needs every phonon to be real.", "There are imaginary modes at 2 of the 6 wavevectors that were calculated. The lowest calculated mode is 76i cm⁻¹ at q = (0, 0, 1/2). It has 100% of its kinetic energy on O. O moves furthest. So the crystal would distort at 0 K, unless zero-point motion prevents it. Heat can make such a structure stable, which harmonic phonons can't show.", "Its d or f orbitals are ordered, and how its modes split depends on which of their states the search found.", "The remaining notes are on the crystal's structure and ground state.", "The crystal's relaxation began in space group R-3m with 13 atoms in the primitive cell, and didn't keep that symmetry.", "The magnetic order is undecided, since the lowest states are too close to rank with confidence.", "The gap depends on the order: in r²SCAN+U and on the same k-points, another state, with opposed spins and no net moment, has a gap that is 0.12 eV wider.", "In our tests on oxides of tetravalent or pentavalent Cr, so narrow a gap in r²SCAN with a U was typically a quarter of HSE06's. So it may be several times too narrow, though the only one that we could set against measurement was too wide."]}, "run_times": {"this_property": ["Our DFT code, r²SCAN+U single point, 179 runs (spin-polarised): from 35 s (13 atoms, 360 k-points) to 3.6 min (26 atoms, 180 k-points) on 16 vCPUs, summing to 5.4 h.", "Our DFT code, PBEsol+U single point, 4 runs (13 atoms, spin-polarised): from 10 s (30 k-points, light settings) to 16 s (48 k-points) on 4 vCPUs (AMD EPYC), summing to 49 s.", "Our DFT code, PBEsol+U single point, 2 runs (13 atoms, 240 k-points, spin-polarised): 16 to 20 s each on 16 vCPUs (AMD EPYC).", "Our DFT code, PBEsol+U search for the lowest filling of the orbitals, 2 runs (13 atoms, spin-polarised, light settings): 8 s (16 k-points) and 1.7 min (15 k-points) on 4 vCPUs (AMD EPYC).", "Our DFT code, PBEsol+U relaxation (13 atoms, 96 k-points, spin-polarised, 7 steps): 22 s on 16 vCPUs (AMD EPYC).", "Our DFT code, PBEsol+U single point with band energies, 3 runs (13 atoms, 240 k-points, spin-polarised): from 13 s (bands at 15 k-points) to 33 s (bands at 188 k-points) on 16 vCPUs (AMD EPYC), summing to 66 s.", "Our DFT code, PBEsol+U DFPT permittivity and Born charges with their ground state (13 atoms, 240 k-points, further k-points of its own for the field's response, spin-polarised): 2.5 min on 16 vCPUs (AMD EPYC).", "phonopy, phonon spectrum and thermal properties from given force constants (13 atoms): 6 s on 4 vCPUs (AMD EPYC).", "phonopy, phonon density of states from given force constants (13 atoms): 3 s on 4 vCPUs (AMD EPYC).", "Together these used 88 vCPU-hours."]}}